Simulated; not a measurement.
{"formula": "CsRbCo2Cl6", "space_group": "C2/c", "property": "magnetic ground state among collinear orders", "method": {"name": "r²SCAN+U+rVV10 (U = 2.3 eV on Co)", "program": "dft", "known_error": "On oxides and halides with a U in our tests, it told rightly whether a magnet has a net moment or is an antiferromagnet in 158 of 184, missed measured ordered moments by 0.3 μB on average, and gave an order to 10 of 11 that really have none. Its competing phases and elements may have used any of our builds. Put on one zero, their energies agreed within 0.13 meV per atom in nine of ten, but about one magnetic run in fifty ended in another state."}, "notes": ["The moments are spins alone, and a site's is that within a sphere whose radius is about 0.4 of its atom's shortest bond.", "A label such as Cl1 counts that element's sites, in the structure's order.", "In our tests on five chlorides and bromides, the gap in r²SCAN with a U was up to 1.5 eV too narrow."], "caution": "Some of these results are doubtful; see the notes after them.", "structure": {"cell": {"a": 13.811, "b": 11.367, "c": 9.113, "beta": 111.36}, "sites": [["Cs", "4e", 0, 0.1042, 0.25], ["Rb", "4e", 0, 0.6081, 0.25], ["Co", "8f", 0.248, 0.3164, 0.1477], ["Cl", "8f", 0.094, 0.3726, 0.1491], ["Cl", "8f", 0.1042, 0.1552, 0.6479], ["Cl", "8f", 0.2322, 0.1157, 0.0823]], "relaxed_in": "r²SCAN+U+rVV10 (U = 2.3 eV on Co)", "starting_structure": "a calculated one from the Alexandria database"}, "values": {"magnetic_order": "antiferromagnetic", "kind_of_order_is_decided_in_this_method": true, "net_moment_μB_per_formula_unit": 0.0, "site_moments_μB": {"Co": [2.56, -2.56], "Cl1": [0.05, -0.05], "Cl2": [0.05, -0.05]}, "list_of_orders": [{"order": "spins opposed in all of the Co–Co pairs at 3.10 Å, half at 5.98 Å and none at 6.52 Å", "energy_meV_per_magnetic_atom": -9.7}, {"order": "spins opposed in all of the Co–Co pairs at 3.10 Å, none at 5.98 Å and all at 6.52 Å", "energy_meV_per_magnetic_atom": -9.7}, {"order": "the ground state's order (spins opposed in all of the Co–Co pairs at 3.10 Å, all at 5.98 Å and all at 6.52 Å)", "energy_meV_per_magnetic_atom": -9.6}, {"order": "spins opposed in all of the Co–Co pairs at 3.10 Å, none at 5.98 Å and none at 6.52 Å", "energy_meV_per_magnetic_atom": -9.6}, {"order": "parallel spins", "energy_meV_per_magnetic_atom": 0}]}, "ground_state": {"method": "r²SCAN+U+rVV10", "program": "dft", "energy_above_hull_meV_per_atom": 75}, "notes_on_the_results": {"notes": ["By their coarse meshes of k-points, the list's energies can be several meV off.", "Spins are opposed in all of the Co–Co pairs at 3.10 Å. The spins form alternating (001) layers, 1.7 to 2.5 Å apart.", "This is the lowest state found from 14 collinear starts. The list's distances and energies, per Co, are from rougher runs with fewer k-points, on the structure relaxed from parallel spins. With the full k-points, and relaxed only where that promised a gain, this state lies 9.6 meV per Co below parallel spins. Relaxing this order promised next to no gain, so its structure is the one to which the parallel start relaxed. The order that is lowest in the list has no final run to set against this one, so the pattern of the opposed spins is in doubt. The list leaves out further states, from −9.5 up.", "The electrons with a U may settle in several states, and this is the lowest that a search found in this cell."]}}